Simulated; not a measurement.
{"formula": "Hf6MnRh5", "space_group": "Immm", "property": "relaxed structure and formation energy", "method": {"name": "r²SCAN", "program": "dft", "known_error": "On alloys and other crystals with few anions or none in our tests, it missed measured formation enthalpies by 0.05 eV per atom and volumes by 1.5% on average. Its competing phases and elements may have used any of our builds. Put on one zero, their energies agreed within 0.13 meV per atom in nine of ten, but about one magnetic run in fifty ended in another state."}, "notes": ["A learned potential took the relaxation's first steps, and DFT finished it. No distortion of lower symmetry was looked for, except any that an order of spins or orbitals brings, so the crystal may be unstable against one.", "The values with spin–orbit coupling rest on a further run, with no atom moved. All the others leave it out.", "The hull is built from a list of measured and predicted phases of these elements, in the same method. Most of those were relaxed by a learned potential and then loosely by DFT, which in a few left the potential's cell as it was.", "In our tests the cohesive energies of 22 transition metals missed by 0.4 eV per atom on average, and a compound carries its elements' errors in proportion.", "The states at the Fermi level are averaged over about 0.1 eV.", "A label such as Hf1 counts that element's sites, in the structure's order.", "The formation energy is relative to hcp Hf, antiferromagnetic δ-Mn (lower in r²SCAN than its usual form) and fcc Rh.", "Our list of phases has no other structure of this formula, so none was compared."], "values": {"formation_energy_eV_per_atom": -0.756, "energy_above_hull_meV_per_atom": 58, "cohesive_energy_eV_per_atom": 6.47, "band_gap_eV": 0.0, "states_at_fermi_level_per_eV_per_atom": 0.8, "unenhanced_sommerfeld_coefficient_mJ_per_K2_per_mol_of_atoms": 1.9, "density_g_per_cm3": 13.39, "volume_Å3_per_atom": 16.96, "magnetic_order": "none", "formation_energy_with_spin_orbit_eV_per_atom": -0.764, "band_gap_with_spin_orbit_eV": 0.0, "states_at_fermi_level_with_spin_orbit_per_eV_per_atom": 0.81, "dimensions_of_bonding": 3, "is_polar": false, "nearest_neighbours_Å": {"Hf–Rh": 2.74, "Hf–Mn": 2.77}, "neighbours": {"Hf1": "6 Rh (2 at 2.74, 2 at 2.81 and 2 at 2.91 Å), 2 Mn at 2.79 Å and 6 Hf (1 at 3.17, 4 at 3.22 and 1 at 3.26 Å)", "Hf2": "7 Rh at 2.75 to 2.90 Å, 1 Mn at 2.77 Å and 6 Hf at 3.19 to 3.31 Å", "Mn": "8 Hf (4 at 2.77 and 4 at 2.79 Å) and 6 Rh (4 at 3.20 and 2 at 3.21 Å)", "Rh1": "8 Hf (4 at 2.78 and 4 at 2.81 Å) and 2 Mn at 3.21 Å", "Rh2": "8 Hf (2 at 2.74, 4 at 2.79 and 2 at 2.90 Å), 2 Mn at 3.20 Å and 4 Rh at 3.22 Å", "Rh3": "8 Hf (2 at 2.75, 4 at 2.81 and 2 at 2.91 Å) and 4 Rh at 3.22 Å"}, "lowest_mixture_of_other_formulas": [{"formula": "HfRh", "space_group": "Cmcm", "share_of_atoms": 0.75, "formation_energy_eV_per_atom": -0.946, "structure_is_by_analogy": true}, {"formula": "HfMn2", "space_group": "P6_3/mmc", "share_of_atoms": 0.125, "formation_energy_eV_per_atom": -0.192, "structure_is_from": "the Materials Project"}, {"formula": "Hf2Rh", "space_group": "I4/mmm", "share_of_atoms": 0.125, "formation_energy_eV_per_atom": -0.641, "structure_is_by_analogy": true}], "energy_above_that_mixture_meV_per_atom": 58}, "structure": {"cell": {"a": 4.583, "b": 6.426, "c": 13.818}, "sites": [["Hf", "4g", 0, 0.2467, 0], ["Hf", "8l", 0, 0.2514, 0.3364], ["Mn", "2b", 0, 0.5, 0.5], ["Rh", "2c", 0.5, 0.5, 0], ["Rh", "4i", 0, 0, 0.1621], ["Rh", "4j", 0.5, 0, 0.3258]], "relaxed_in": "r²SCAN", "before_relaxation": {"source": "a calculated one from the Alexandria database", "space_group": "Immm", "cell": {"a": 4.597, "b": 6.496, "c": 13.796}, "sites": [["Hf", "4g", 0, 0.2451, 0], ["Hf", "8l", 0, 0.2524, 0.3363], ["Mn", "2b", 0, 0.5, 0.5], ["Rh", "2c", 0.5, 0.5, 0], ["Rh", "4i", 0, 0, 0.1649], ["Rh", "4j", 0.5, 0, 0.3295]]}}, "notes_on_the_results": {"notes": ["No lower state came from starting with parallel or opposed spins."]}, "run_times": {"relaxation_and_ground_state": ["The learned potential PET-OMat, first guess at the structure, which DFT may not use (12 atoms): 9 s on 4 vCPUs (AMD EPYC).", "r²SCAN single point, 2 runs (12 atoms): 34 s (48 k-points, spin-polarised) and 47 s (240 k-points, light settings) on 4 vCPUs (Intel Xeon).", "r²SCAN single point, 31 runs: from 9 s (12 atoms, 480 k-points) to 55 s (24 atoms, 120 k-points, spin-polarised, light settings) on 16 vCPUs, summing to 12 min.", "r²SCAN relaxation, 4 runs (12 atoms): from 19 s (480 k-points, 5 steps) to 78 s (200 k-points, spin-polarised, 9 steps) on 16 vCPUs, summing to 3.0 min.", "r²SCAN single point with band energies (12 atoms, 240 k-points, bands at 193 k-points): 21 s on 16 vCPUs (Intel Xeon).", "r²SCAN single point with density of states (12 atoms, 135 k-points, 1,080-point k-mesh for the density of states): 24 s on 16 vCPUs (Intel Xeon).", "r²SCAN+SOC single point with density of states (12 atoms, 135 k-points, 1,080-point k-mesh for the density of states): 96 s on 16 vCPUs (Intel Xeon).", "Together these used 4.6 vCPU-hours."]}}